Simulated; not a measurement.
{"formula": "La2MnSi", "space_group": "Amm2", "property": "magnetic ground state among collinear orders", "method": {"name": "r²SCAN", "program": "dft", "known_error": "On metals of V to Ni other than oxides and halides in our tests, it told rightly whether a magnet has a net moment or is an antiferromagnet in 82 of 96, made strong magnets' net moments 14% too large on average, and gave moments to 13 of 22 that have no magnetic order. Its competing phases and elements may have used any of our builds. Put on one zero, their energies agreed within 0.13 meV per atom in nine of ten, but about one magnetic run in fifty ended in another state."}, "notes": ["The moments are spins alone, and a site's is that within a sphere whose radius is about 0.4 of its atom's shortest bond.", "A label such as La1 counts that element's sites, in the structure's order.", "Moments that are too large can reverse the polarisation's sign, as they do in iron.", "In our tests r²SCAN made most magnetic metals' net moments too large, a few by over half. A weak moment can be several times too large, and even a large one may not be real."], "caution": "Some of these results are doubtful; see the notes after them.", "values": {"magnetic_order": "ferromagnetic", "kind_of_order_is_decided_in_this_method": true, "net_moment_μB_per_formula_unit": 2.98, "magnetisation_T": 0.32, "site_moments_μB": {"La1": -0.17, "La2": -0.24, "Mn": 3.87}, "spin_polarisation_at_fermi_level_percent": -58, "list_of_orders": [{"order": "parallel spins", "energy_meV_per_magnetic_atom": 0}, {"order": "spins opposed in none of the Mn–Mn pairs at 4.33 Å and half at 6.26 Å", "energy_meV_per_magnetic_atom": 28}, {"order": "spins opposed in none of the Mn–Mn pairs at 4.33 Å and all at 6.26 Å", "energy_meV_per_magnetic_atom": 49}, {"order": "spins opposed in half of the Mn–Mn pairs at 4.33 Å and none at 6.26 Å", "energy_meV_per_magnetic_atom": 78}, {"order": "spins opposed in all of the Mn–Mn pairs at 4.33 Å and half at 6.26 Å", "energy_meV_per_magnetic_atom": 178}]}, "structure": {"cell": {"a": 4.331, "b": 4.321, "c": 11.759}, "sites": [["La", "2a", 0, 0, 0], ["La", "2b", 0.5, 0, 0.2856], ["Mn", "2a", 0, 0, 0.7001], ["Si", "2b", 0.5, 0, 0.5788]], "relaxed_in": "r²SCAN", "starting_structure": "a calculated one from the Alexandria database"}, "ground_state": {"method": "r²SCAN", "program": "dft", "energy_above_hull_meV_per_atom": 27}, "notes_on_the_results": {"notes": ["By their coarse meshes of k-points, the list's energies can be several meV off.", "The polarisation is averaged over about 0.1 eV, and is negative since it favours the minority spin.", "This is the lowest state found from seven collinear starts. The list's distances and energies, per Mn, are from rougher runs with fewer k-points, on the structure relaxed from parallel spins. With the two compared states relaxed and with the full k-points, the best other state of short period (spins opposed in none of the pairs at 4.33 Å and all at 6.26 Å) lies 39 meV per Mn higher. An order that turns over less often, as with two layers up and two down, or unevenly, as with one spin in four, lies closer to parallel spins, at +23 meV per Mn with the full k-points, but isn't counted as the best other state. The list leaves out further states, from +106 up."]}}